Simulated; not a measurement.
{"formula": "LaMg2", "space_group": "P6_3/mmc", "property": "orbital make-up of the electronic states", "method": {"name": "r²SCAN, with Löwdin's projections of the states", "program": "our DFT code", "known_error": "In our tests on 61 crystals, our DFT code and VASP agreed within 0.05 eV on a centre and 1 point on a share nine times in ten, but another choice of orbitals often changes a share by 10 to 60% of itself, and typically moves a centre by 0.1 eV, or by 0.3 for an early metal's d and 0.7 for a metal's p."}, "notes": ["Our DFT code projects the states on free atoms' orbitals, made orthogonal by Löwdin's method, and our own script averages over energy, so counts and shares are approximate.", "A shell's centre is the mean energy of the middle 80% of its filled states, over all its element's atoms, and its marks are the means around their 10% and 90% points. Its count includes its share of the bonds, so a formally empty shell has one too.", "Energies are from the Fermi level, and states are counted down to −12 eV, or −17 for La 5d. A shell may have gaps between its marks, so its centre is a mean and needn't be a level. Weight in a distant band can pull a mark far out, and the centre too.", "Densities of states are of both spins, and are converged to about 5%, except beside narrow peaks and in dips. Those at the Fermi level are averaged over about 0.1 eV, so beside a steep edge they take in its tail.", "The rest of the states lies in shells that aren't named, such as most elements' outer s, or in no orbital, as between the atoms. Most metals' empty p shells aren't projected on, so their neighbours' counts and shares take in part of that weight.", "The d shell of La is wide enough to take in part of the neighbours' states, so its weight in the filled states and at the Fermi level can be too high.", "The f shell of La is empty in the free atom, so its count is mixed in from other states, and its weight in the filled states and at the Fermi level depends much on the projection.", "The remaining notes are on the crystal's structure and ground state.", "A real form can lie above another if it is made at high pressure or temperature. DFT can also misrank two forms, as r²SCAN puts rutile above anatase, and hcp Co above bcc."], "structure": {"cell": {"a": 6.239, "c": 10.103}, "sites": [["La", "4f", "1/3", "2/3", 0.0708], ["Mg", "2a", 0, 0, 0], ["Mg", "6h", 0.8306, 0.6612, 0.25]], "relaxed_in": "r²SCAN", "starting_structure": "a calculated one from the Materials Project"}, "values": {"filled_shells": {"La 5d": {"electrons_per_atom": 2.8, "centre_eV": -1.09, "lower_mark_eV": -3.0, "upper_mark_eV": -0.1}, "La 4f": {"electrons_per_atom": 0.1, "centre_eV": -0.56, "lower_mark_eV": -1.9, "upper_mark_eV": -0.1}}, "states_at_the_fermi_level_per_eV_per_atom": 0.96, "mean_states_per_eV_per_atom_in_ranges_from_the_fermi_level": {"−1.5 to 0 eV": 0.75, "−0.3 to 0 eV": 0.95, "0 to 0.3 eV": 0.91, "0 to 1.5 eV": 0.93}, "shares_at_the_fermi_level_percent": {"La 5d": 61, "La 4f": 5, "the rest": 34}, "states_at_the_fermi_level_per_eV_per_atom_of_its_element": {"La 5d": 1.75, "La 4f": 0.15}}, "ground_state": {"method": "r²SCAN", "program": "our DFT code", "energy_above_hull_meV_per_atom": 13, "magnetic_order": "none"}, "notes_on_the_results": {"notes": ["Within 1.5 eV of the Fermi level the density of states, per eV and atom and averaged over about 0.1 eV, is highest (1.70) at the upper end of that range. Within 1.5 eV of the Fermi level it is lowest (0.40) at −1.25 eV.", "The remaining notes are on the crystal's structure and ground state.", "The crystal lies 13 meV per atom above another structure of this formula, a measured one (COD 2206344) in space group Fd-3m."]}, "run_times": {"this_property": ["Our DFT code, r²SCAN single point with density of states (12 atoms, 196 k-points, 1,008-point k-mesh for the density of states): 16 s on 16 vCPUs (AMD EPYC)."]}}